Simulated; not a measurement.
{"formula": "La2SiO4I2", "space_group": "P-1", "property": "one free layer's structure and bands, and the energy to peel it off the crystal", "method": {"name": "r²SCAN+rVV10, with HSE06 for the gap that is marked so", "program": "dft", "known_error": "In our tests its exfoliation energies lay within the wide scatter of measurements for three crystals and 35% under the one measurement for a fourth, the gaps of 11 monolayers were on average a fifth narrower than tunnelling spectra give on a substrate (which itself narrows them), and the ionisation energies of three dichalcogenides were within 0.15 eV of the usual values on a substrate, so that with the narrow gaps their affinities came out 0.4 to 0.6 eV too large, while wide-gap BN's ionisation energy was 1.5 eV too small. Those tests were all without HSE06."}, "notes": ["The layer's other figures leave out spin–orbit coupling.", "The shortest contact between the crystal's layers is I–I.", "The layer was relaxed with about 14 Å of vacuum between its images, keeping its symmetry, and wasn't tested for distortions or unstable vibrations. Its cell is converged to about 0.3% by its stress, with any steps made between relaxations in fixed cells.", "The space group and the ground state are the bulk crystal's, as are the sizes of the errors in the later notes, though their warnings about the method hold for the layer too.", "The remaining notes are on the crystal's structure and ground state.", "The gap in r²SCAN+rVV10 is typically 20 to 30% too narrow, by our tests.", "With spin–orbit coupling a gap in r²SCAN+rVV10 is usually too narrow, so it needn't be nearer the real one than the gap without."], "caution": "Some of these results are doubtful; see the notes after them.", "structure": {"free_layer": {"layer_group_in_its_standard_setting": "p2_1/b11", "cell": {"a": 8.45, "b": 8.531, "gamma": 90.0}, "columns": ["element", "x", "y", "height_Å"], "atoms": [["La", 0.6803, 0.8703, -2.119], ["La", 0.8197, 0.3703, -2.119], ["La", 0.1838, 0.9901, -1.463], ["La", 0.3162, 0.4901, -1.463], ["La", 0.6838, 0.5099, 1.463], ["La", 0.8162, 0.0099, 1.463], ["La", 0.1803, 0.6297, 2.119], ["La", 0.3197, 0.1297, 2.119], ["Si", 0.5607, 0.2075, -0.258], ["Si", 0.9393, 0.7075, -0.258], ["Si", 0.0607, 0.2925, 0.258], ["Si", 0.4393, 0.7925, 0.258], ["O", 0.0967, 0.2913, -1.359], ["O", 0.4033, 0.7913, -1.359], ["O", 0.7047, 0.1209, -1.032], ["O", 0.7953, 0.6209, -1.032], ["O", 0.5709, 0.3884, -0.778], ["O", 0.9291, 0.8884, -0.778], ["O", 0.1169, 0.6414, -0.375], ["O", 0.3831, 0.1414, -0.375], ["O", 0.6169, 0.8586, 0.375], ["O", 0.8831, 0.3586, 0.375], ["O", 0.0709, 0.1116, 0.778], ["O", 0.4291, 0.6116, 0.778], ["O", 0.2047, 0.3791, 1.032], ["O", 0.2953, 0.8791, 1.032], ["O", 0.5967, 0.2087, 1.359], ["O", 0.9033, 0.7087, 1.359], ["I", 0.5705, 0.5725, -4.052], ["I", 0.9294, 0.0725, -4.052], ["I", 0.071, 0.615, -3.774], ["I", 0.429, 0.115, -3.774], ["I", 0.571, 0.8851, 3.774], ["I", 0.929, 0.385, 3.774], ["I", 0.0705, 0.9275, 4.052], ["I", 0.4295, 0.4275, 4.052]], "relaxed_in": "r²SCAN+rVV10"}, "bulk_crystal": {"cell": {"a": 8.443, "b": 8.555, "c": 11.933, "alpha": 109.26, "beta": 99.2, "gamma": 90.04}, "sites": [["La", "2i", 0.1378, 0.2824, 0.309], ["La", "2i", 0.2141, 0.0694, 0.6309], ["La", "2i", 0.2765, 0.782, 0.3089], ["La", "2i", 0.3457, 0.5704, 0.6316], ["Si", "2i", 0.0552, 0.6963, 0.4767], ["Si", "2i", 0.4338, 0.1968, 0.477], ["O", "2i", 0.0548, 0.8556, 0.4303], ["O", "2i", 0.1244, 0.7639, 0.6222], ["O", "2i", 0.125, 0.3744, 0.5339], ["O", "2i", 0.183, 0.5776, 0.4064], ["O", "2i", 0.2741, 0.0779, 0.4074], ["O", "2i", 0.3905, 0.8732, 0.5332], ["O", "2i", 0.4132, 0.356, 0.4305], ["O", "2i", 0.4306, 0.2643, 0.6226], ["I", "2i", 0.0155, 0.0949, 0.8622], ["I", "2i", 0.1462, 0.5453, 0.8414], ["I", "2i", 0.3524, 0.4061, 0.1374], ["I", "2i", 0.49, 0.9579, 0.1606]], "relaxed_in": "r²SCAN+rVV10", "starting_structure": "a calculated one from the Materials Project"}}, "values": {"exfoliation_energy_meV_per_Å2": 12.3, "exfoliation_energy_meV_per_atom": 25, "layer_band_gap_eV": 3.74, "layer_gap_is_direct": true, "layer_valence_top_at": "Γ", "layer_conduction_bottom_at": "Γ", "layer_band_gap_hse06_eV": 4.66, "layer_band_gap_with_spin_orbit_eV": 3.54, "layer_ionisation_energy_eV": 6.99, "layer_electron_affinity_eV": 3.26, "layer_magnetic_order": "none", "layer_thickness_between_outermost_nuclei_Å": 8.1, "layer_strain_when_freed_percent": {"least": -0.3, "greatest": 0.1}, "layer_spacing_in_the_crystal_Å": 11.1, "shortest_contact_between_layers_Å": 4.15}, "ground_state": {"method": "r²SCAN+rVV10", "program": "dft", "energy_above_hull_meV_per_atom": 7, "magnetic_order": "none"}, "notes_on_the_results": {"notes": ["Where the edges lie is less sure than the gap, since other valleys may come close.", "In HSE06, by the DFT code, at the same positions and without spin–orbit coupling, the layer's gap is 4.66 eV, direct or nearly so. The crystal's gap in HSE06 is 4.56 eV.", "In the DFT code's r²SCAN+rVV10, the layer's gap is 3.54 eV with spin–orbit coupling and 3.74 eV without. The edges weren't searched for, so the gap with it may be narrower.", "The remaining notes are on the crystal's structure and ground state.", "The ground state's band edges weren't searched for again with spin–orbit coupling, so its gap with that may be too wide."]}, "run_times": {"this_property": ["r²SCAN+rVV10 single point, 8 runs (36 atoms): from 13 s (9 k-points, cell with vacuum) to 25 s (3×3×3 k-mesh) on 16 vCPUs (AMD EPYC), summing to 2.2 min.", "r²SCAN+rVV10 relaxation in a fixed cell, 5 runs (36 atoms, 9 k-points, cell with vacuum): from 19 s to 28 s (both of those: 5 steps) on 16 vCPUs (AMD EPYC), summing to 2.1 min.", "r²SCAN+rVV10 single point with band energies, 4 runs (36 atoms, 9 k-points, cell with vacuum): from 22 s (bands at 10 k-points) to 35 s (bands at 26 k-points) on 16 vCPUs (AMD EPYC), summing to 1.9 min.", "HSE06 single point (36 atoms, 4 k-points, cell with vacuum): 39 s on 32 vCPUs (AMD EPYC).", "HSE06 single point with band energies (36 atoms, 12 k-points, bands at 1 k-point): 35 s on 32 vCPUs (AMD EPYC).", "r²SCAN+rVV10+SOC single point with band energies (36 atoms, 9 k-points, bands at 11 k-points, cell with vacuum): 76 s on 16 vCPUs (AMD EPYC).", "Together these used 2.6 vCPU-hours."]}}